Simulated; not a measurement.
{"property": "XPS core-level shifts at a defect", "host": "bixbyite In₂O₃", "formula": "In2O3", "space_group": "Ia-3", "defect": "F on a site of O next to N on a site of O", "symbol": "F_O–N_O(0)", "charge": 0, "series": ["Core-level shifts of N in bixbyite In₂O₃", "Core-level shifts of F in bixbyite In₂O₃", "Core-level shifts of the host's atoms around a guest on a site of O next to N on a site of O in bixbyite In₂O₃"], "method": "Every value is calculated by DFT, and not measured, in the plane-wave PAW program VASP 6.6.1. The cell has 160 sites, on a lattice from r²SCAN in our DFT code, with one mean-value k-point, a cutoff of 410 eV and the PAW files F, In_d, N and O. The start is the lowest state of this charge in an earlier search of many sites, shapes and spins, in r²SCAN and HSE06. Its relaxation is in the meta-GGA r²SCAN, as a closed shell. That state's bonds, charges and core levels are used to choose at most three atoms, within 5.5 Å of the defect. On that structure, r²SCAN, the screened hybrid HSE06 and the GGA PBEsol give each one's binding energy as the difference of two total energies (ΔSCF), without and with a whole core hole. Its electron leaves the cell, the valence electrons relax, and the atoms and the other core electrons are held. The hole has no spin, and there is no spin–orbit coupling. Such an energy holds a constant of the PAW file, so only its shift is given, from a reference in the same supercell. Our own code aligns each cell with the perfect one by its far atoms' core levels, and takes out the potential of a charged defect's images, as Kumagai and Oba's point charges (Phys. Rev. B 89, 195205) in the crystal's calculated static permittivity. Bader charges are from critic2, with the smooth valence density summed in the whole density's basins, so they can differ from all-electron ones. The warm-ups start from neutral atoms' density, which in a charged cell draws a harmless warning from VASP's mixer (BRMIX).", "definitions": "A positive shift is to a higher binding energy. It's that between two peaks of one sample, with one Fermi level, in the limit of few defects. A defect that moves the Fermi level also moves all the peaks together, which isn't counted. A charged defect's own potential is counted, with no screening by free carriers or by a nearby defect of the other sign. The initial-state part is from the Kohn–Sham core level in the ground state, and the screening part is the rest, which is negative where the electrons screen the hole better than at the reference. The final state is the one that an SCF with a closed shell reached, and there are no satellites, widths or intensities. Few atoms lie beside a dilute defect, so a shift doesn't show that its peak could be seen. A small v is a vacancy.", "lab_check": "This method missed its lab check, whose mark was a mean miss of 25%. On 36 shifts of a host's atom with one or two known bonds changed, r²SCAN's mean miss was 0.63 eV, or 56% of the measured shifts' mean size (59% in HSE06 and 52% in PBEsol). Of the 34 that were measured at 0.3 eV or more, it gave 33 the right sign and 1 almost no shift, but it gave the smaller shift of Si–H in silicon the wrong sign. All are lines of O, C, Si, Ge or As, so no metal's line was checked, and none was measured at a lone defect in a bulk crystal. They are of the same bond at a surface, at an interface or in a film, where its strain, screening and charge differ. Our shift was too large in 13 of the 14 where our defect was charged (mostly O–H), and too small in 15 of the 22 where it was neutral. On 6 shifts between two forms of a guest, mostly in heavily doped or implanted samples, r²SCAN's mean miss was 2.55 eV (89%), with every sign right. Most of that miss is from two shifts in SiO₂ between forms of opposite charge, which it made about 2.5 times too large.", "known_error": "In our tests in r²SCAN, a cell about twice as large moved 35 shifts at 16 charged defects by a mean 0.02 eV (1.5% of their mean size) and at most 0.08, and 12 shifts at 6 neutral ones by a mean 0.04 eV (6%) and at most 0.15, at a deep defect in silicon. A cutoff of 600 eV with harder PAW files for the light elements moved 20 shifts by a mean 0.01 eV (0.7%). Like atoms' core levels in the perfect cells differ by up to 0.04 eV, and mostly by under 0.01, so a shift of under 0.1 eV means little. Searching 61 defects again, with three times the random moves, found a lower state at 7 of their 183 stable charges (4%).", "lines": [{"line": "N 1s", "atom": "N1", "which": "the defect's own N", "neighbours_in_r²SCAN": "4 In at 2.12 to 2.17 Å", "Bader_charge_in_r²SCAN_e": -1.48, "against": "the line of N_O(-1) in the same crystal", "shift_eV": {"r²SCAN": 0.67, "HSE06": 0.69, "PBEsol": 0.63}, "agreement_between_methods": "The three methods agree on the sign. They span 0.06 eV, or 9% of their mean size.", "parts_in_r²SCAN_eV": {"initial_state": 0.66, "screening": 0.01}, "alignment_and_images_included_in_r²SCAN_eV": 0.29, "reference_sites_in_r²SCAN": [{"neighbours": "4 In at 2.09 to 2.16 Å", "Bader_charge_e": -1.5}]}, {"line": "F 1s", "atom": "F2", "which": "the defect's own F", "neighbours_in_r²SCAN": "4 In at 2.24 to 2.53 Å, 4 O at 2.68 to 2.87 Å and 1 N at 2.88 Å", "Bader_charge_in_r²SCAN_e": -0.82, "against": "the line of F_O(+1) in the same crystal", "shift_eV": {"r²SCAN": -0.62, "HSE06": -0.63, "PBEsol": -0.57}, "agreement_between_methods": "The three methods agree on the sign. They span 0.06 eV, or 10% of their mean size.", "parts_in_r²SCAN_eV": {"initial_state": -0.6, "screening": -0.02}, "alignment_and_images_included_in_r²SCAN_eV": -0.28, "reference_sites_in_r²SCAN": [{"neighbours": "4 In at 2.23 to 2.42 Å and 5 O at 2.75 to 2.84 Å", "Bader_charge_e": -0.81}]}, {"line": "In 3d", "atom": "In3", "which": "the In whose bonds the defect changes most, or one of several such, which is on or near a site of its own, 2.1 Å from the nearest part of the defect", "neighbours_in_r²SCAN": "4 O at 2.11 to 2.26 Å, 1 N at 2.12 Å and 1 F at 2.53 Å", "Bader_charge_in_r²SCAN_e": 1.84, "against": "the line of In on the same kind of site in the perfect crystal", "shift_eV": {"r²SCAN": -0.15, "HSE06": -0.15, "PBEsol": -0.11}, "shift_from_the_mean_line_of_all_its_sites_eV": {"r²SCAN": -0.13, "HSE06": -0.14, "PBEsol": -0.1}, "agreement_between_methods": "The three methods agree on the sign. They span 0.04 eV, or 29% of their mean size.", "parts_in_r²SCAN_eV": {"initial_state": -0.03, "screening": -0.12}, "alignment_and_images_included_in_r²SCAN_eV": 0.01, "reference_sites_in_r²SCAN": [{"share": 0.25, "neighbours": "6 O at 2.18 Å", "Bader_charge_e": 1.94, "shift_from_the_mean_eV": -0.04}, {"is_this_atom's": true, "share": 0.75, "neighbours": "6 O at 2.13 to 2.23 Å", "Bader_charge_e": 1.93, "shift_from_the_mean_eV": 0.01}]}], "structure_in_r²SCAN": {"shape": "One N lies on a 4-fold site of O, with 4 In at 2.12 to 2.17 Å. One F lies on a 4-fold site of O, with 4 In at 2.24 to 2.53 Å, 4 O at 2.68 to 2.87 Å and 1 N at 2.88 Å. Those two atoms are 2.88 Å apart.", "largest_force_eV_per_Å": 0.03, "nearest_and_most_shifted_atoms": {"columns": "atom, x, y and z (Å from the defect's middle), Bader charge (e), and initial-state shift (eV; F 1s, In 3d, N 1s and O 1s) from its own site in the perfect crystal, or for one of the defect's own atoms from its reference", "rows": ["N1 0.265 0.092 -1.413 -1.48 +0.66", "F2 -0.265 -0.092 1.413 -0.82 -0.60", "In3 1.104 1.472 -0.037 +1.84 -0.03", "In4 1.382 -1.386 -2.460 +1.86 -0.23", "In5 -1.159 -1.134 -0.407 +1.86 -0.01", "In6 -1.091 1.419 -2.475 +1.87 -0.18", "In7 -1.140 1.542 2.669 +1.95 +0.31", "In8 1.500 -0.775 2.691 +1.94 +0.29", "O9 0.231 0.496 3.985 -1.28 +0.23", "O10 -2.078 -2.170 1.203 -1.28 +0.11", "O11 2.523 0.473 1.216 -1.28 +0.20", "O12 -2.547 0.488 -1.072 -1.29 -0.21", "O13 0.302 2.714 1.592 -1.28 +0.22", "O14 0.196 -2.771 -1.091 -1.29 -0.28", "O15 -0.145 2.967 -1.175 -1.29 -0.20", "O16 2.541 0.132 -3.480 -1.29 -0.14"]}, "references": {"F_O(+1)": "One F lies on a 4-fold site of O, with 4 In at 2.23 to 2.42 Å and 5 O at 2.75 to 2.84 Å.", "N_O(-1)": "One N lies on a 4-fold site of O, with 4 In at 2.09 to 2.16 Å."}, "primitive_cell_Å": ["5.0785 5.0785 5.0785", "5.0785 -5.0785 -5.0785", "-5.0785 5.0785 -5.0785"], "supercell_matrix": [[-1, 1, 0], [-1, -1, -2], [-1, -2, -1]], "nearest_image_Å": 14.4}, "run_times": ["r²SCAN relaxation in VASP, with core levels and a triplet's single point, 3 runs (160 atoms): 1,202 to 1,994 s each on 16 vCPUs (AMD EPYC).", "r²SCAN relaxation of the perfect cell in VASP, with core levels and Bader charges (160 atoms): 545 s on 16 vCPUs (AMD EPYC).", "r²SCAN single point in VASP, and its Bader charges in critic2, 4 runs (160 atoms): 361 to 965 s each on 16 vCPUs (AMD EPYC).", "r²SCAN single points without a core hole and with each, in VASP, from a semilocal warm-up, 5 runs (160 atoms): 810 to 3,247 s each on 16 vCPUs (AMD EPYC, Intel Xeon).", "HSE06 single point without a core hole, in VASP, from a semilocal warm-up, 4 runs (160 atoms): 1,427 to 2,081 s each on 16 vCPUs (AMD EPYC, Intel Xeon).", "HSE06 single point with a core hole, in VASP, from a semilocal warm-up, 8 runs (160 atoms): 1,408 to 4,252 s each on 16 vCPUs (AMD EPYC, Intel Xeon).", "PBEsol single points without a core hole and with each, in VASP, from a semilocal warm-up, 5 runs (160 atoms): 307 to 1,211 s each on 16 vCPUs (AMD EPYC).", "PBEsol single point without a core hole, in VASP, from a semilocal warm-up (160 atoms): 215 s on 16 vCPUs (AMD EPYC)."]}